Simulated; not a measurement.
{"formula": "C13H8ClCuN5O", "space_group": "P2_1/m", "property": "effective masses", "method": {"name": "r²SCAN+rVV10 without spin–orbit coupling or phonons, as the bare bands' conductivity masses, averaged over each edge's carriers at 300 K", "program": "The DFT code and BoltzTraP2 26.3.1"}, "notes": ["A carrier's mass is the harmonic mean over directions.", "The distance to the next band is the least at one k-point, among the states within 0.1 eV of the edge.", "The moments are held in their order, which a real crystal may have lost at 300 K. Another order, even of nearly the same energy, can halve or double a heavy mass.", "Values are capped at 50 mₑ. A heavier mass is only rough, and the interpolation's noise can make it far too light.", "Coordinates of k are in the reciprocal axes of the conventional cell.", "The remaining notes are on the crystal's structure and ground state.", "r²SCAN binds monovalent Cu in halides too weakly against divalent Cu and the metal, by 0.3 to 0.5 eV for each Cu atom in our tests against measurement. So it makes the real CuCl, CuBr and CuI unstable, and halides with less Cu too stable.", "Without a U, the gap in r²SCAN+rVV10 of a compound with moments on an open d shell can be several times too narrow.", "r²SCAN+rVV10 can choose the wrong magnetic order, or give one to a crystal that really has none."], "caution": "Some of these results are doubtful; see the notes after them.", "structure": {"cell": {"a": 3.66, "b": 13.648, "c": 11.7, "beta": 94.7}, "sites": [["Cu", "2e", 0.0939, 0.25, 0.1739], ["C", "2e", 0.5941, 0.25, 0.5203], ["C", "4f", 0.0257, 0.0908, 0.735], ["C", "4f", 0.0766, 0.5797, 0.6953], ["C", "4f", 0.1186, 0.5665, 0.1627], ["C", "4f", 0.1258, 0.0165, 0.6625], ["C", "4f", 0.1625, 0.0317, 0.136], ["C", "4f", 0.1778, 0.6657, 0.6283], ["O", "2e", 0.4533, 0.25, 0.612], ["N", "2e", 0.9005, 0.25, 0.3197], ["N", "4f", 0.0677, 0.1032, 0.2051], ["N", "4f", 0.3282, 0.6605, 0.5314], ["H", "4f", 0.0667, 0.1661, 0.7107], ["H", "4f", 0.2, 0.6226, 0.1043], ["H", "4f", 0.2466, 0.033, 0.5831], ["H", "4f", 0.2786, 0.0555, 0.0583], ["Cl", "2e", 0.4736, 0.25, 0.034]], "relaxed_in": "r²SCAN+rVV10", "starting_structure": "a measured one from the Crystallography Open Database"}, "values": {"electron_mass_mₑ": "over 50", "electron_masses_by_direction_mₑ": {"at 27° from [10−1]": "over 50", "at 29° from [101]": "over 50", "along b": "over 50"}, "electron_density_of_states_mass_mₑ": 24, "effective_density_of_conduction_states_at_300_K_per_cm3": 2.9e+21, "conduction_bottom_at": "zone-boundary point k = (0.5, 0, −0.5)", "distance_to_the_next_conduction_band_of_its_spin_eV": 0.46, "hole_mass_mₑ": "over 50", "hole_masses_by_direction_mₑ": {"at 7° from a": "over 50", "along b": "over 50", "at 7° from the normal to the ab plane": "over 50"}, "hole_density_of_states_mass_mₑ": 17, "effective_density_of_valence_states_at_300_K_per_cm3": 1.8e+21, "valence_top_at": "zone-boundary point k = (0, 0.5, 0.5)", "distance_to_the_next_valence_band_of_its_spin_eV": 0.22}, "ground_state": {"method": "r²SCAN+rVV10", "program": "dft", "energy_above_hull_meV_per_atom": 219, "magnetic_order": "antiferromagnetic", "kind_of_order_is_decided_in_this_method": false}, "notes_on_the_results": {"notes": ["The conduction band comes within 0.02 eV of its bottom at the zone-boundary point k = (0, 0.5, 0.5) too.", "Electrons, whose edge lies at the zone-boundary point k = (0.5, 0, −0.5): 1200 mₑ at 27° from [10−1], 1600 at 29° from [101] and 3200 along b, with a harmonic mean of 1700. Their band comes within 0.02 eV of that edge at the zone-boundary point k = (0, 0.5, 0.5), where the gap counts as direct. Their density-of-states mass, with all bands and valleys, is 23.5 mₑ. At the edge's own wavevector, the next band of its spin lies 0.95 eV higher. Among the states within 0.1 eV of the edge, that vertical distance falls to about 0.46 eV.", "Holes, whose edge lies at the zone-boundary point k = (0, 0.5, 0.5): 110 mₑ at 7° from a, 340 along b and 760 at 7° from the normal to the ab plane, with a harmonic mean of 220. Their density-of-states mass, with all bands and valleys, is 17.0 mₑ. At the edge's own wavevector, the next band of its spin lies 0.26 eV lower. Among the states within 0.1 eV of the edge, that vertical distance falls to about 0.22 eV.", "HSE06 puts the conduction bottom at Γ, so the electrons' masses may differ from these.", "HSE06 puts the valence top at zone-boundary point k = (0.5, 0, −0.5), so the holes' masses may differ from these.", "The gap of these bands, 1.68 eV, is well under HSE06's, 3.43, but HSE06 can overstate the gaps of such compounds, so either may be the nearer.", "The remaining notes are on the crystal's structure and ground state.", "The magnetic order is undecided, since the lowest states are too close to rank with confidence.", "The gap depends on the order: in r²SCAN+rVV10 and on the same k-points, another state, with a net moment of 1.0 μB per formula unit, has a gap that is 0.11 eV narrower."], "on_the_method": {"known_error": "We have no test on magnets or on bands as narrow as its electrons' and holes', whose masses depend strongly on the functional, and whose real carriers often hop as small polarons."}}, "run_times": {"this_property": ["r²SCAN+rVV10 single point with band energies, 5 runs (58 atoms, 72 k-points, spin-polarised): from 59 s (bands at 1 k-point) to 7.0 min (bands at 320 k-points) on 16 vCPUs (AMD EPYC), summing to 18 min.", "BoltzTraP2, band interpolation and Boltzmann transport (58 atoms, 14 bands, 62 irreducible k-points): 3 s on 4 vCPUs (AMD EPYC).", "Together these used 4.7 vCPU-hours."]}}